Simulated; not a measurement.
{"formula": "V6CoAu", "space_group": "Pm-3", "property": "optical response and colour of a metal", "method": {"name": "r²SCAN", "program": "dft", "known_error": "In our tests on 21 metals, its reflectance near 633 nm missed the measured one by 4 percentage points in the median, but by 19 to 28 in copper, TiN and AuAl₂, and in an earlier test by 38 in VN."}, "notes": ["The spectrum is that of independent particles, without local fields or spin–orbit coupling. The free electrons' damping isn't calculated, but taken as 0.1 eV. The transitions between bands are smeared by 0.1 eV, and their lifetimes, which would smooth peaks and dips, are left out.", "A reflectance is a flat surface's at normal incidence, and the colour is that of its mirror reflection in daylight. They and ε are means over polarisations. The film is free-standing and has that mean ε, and the sunlight is AM1.5G. The sphere is far smaller than the wavelength, and a value for a range is a mean over photon energy.", "These are the figures of the magnetic order that is given, and can change much with that order. The plasma energy and colour can be far off if the moments are false. Its magnetic order, with its orbitals, has less symmetry than the structure, and so adds to any difference between polarisations. Domains, or warmth, would average that part out.", "The lowest plasmon is taken as the first energy at which ε₁ rises through zero with an ε₂ under 2, or under 5 if that zero is sharp. The strongest peak of energy loss can lie far higher. Over 8 eV ε₁ often grazes zero, so the plasmon can be many eV wide, and another zero could have counted. Its energy hasn't been tested against measurement.", "The remaining notes are on the crystal's structure and ground state.", "r²SCAN puts the magnetic metals Cr, Fe and Co too low in energy beside many of their compounds, so one that has been made can seem unstable, most of all where that element is among its competing phases.", "r²SCAN can give a metal moments that are too large, or that the real one lacks, and can choose the wrong order."], "caution": "The crystal's structure or ground state is in some doubt; see the notes after the results.", "structure": {"cell": {"a": 4.749}, "sites": [["V", "6f", 0.2406, 0, 0.5], ["Co", "1a", 0, 0, 0], ["Au", "1b", 0.5, 0.5, 0.5]], "relaxed_in": "r²SCAN", "starting_structure": "a calculated one from the Open Quantum Materials Database"}, "values": {"unscreened_plasma_energy_of_free_electrons_eV": 2.47, "least_unscreened_plasma_energy_over_polarisations_eV": 2.35, "polarisation_of_plasmon_and_onset": "in the direction in which the crystal conducts best", "lowest_plasmon_eV": 11.43, "interband_onset_eV": null, "reflectance_percent": {"450 nm": 60, "550 nm": 67, "633 nm": 69, "650 nm": 69}, "permittivity_at_633_nm": {"ε1": -12, "ε2": 37}, "interband_ε2": {"0.5 eV": 108, "0.75 eV": 78, "1 eV": 61, "1.25 eV": 55, "1.5 eV": 50, "2 eV": 35, "3 eV": 17, "5 eV": 8.2}, "plasmonic_quality_−ε1/ε2_at_633_nm": 0.32, "colour_CIELAB": {"L*": 85, "a*": -1, "b*": 6, "C*": 6}, "sunlight_absorbed_by_an_opaque_piece_percent": 33, "daylight_through_a_10_nm_film_percent": 13, "absorption_of_a_small_sphere_in_water_um2_per_um3": {"400 to 700 nm": 11, "700 to 1350 nm": 2.7}, "mean_interband_ε2_from_800_to_2500_nm": 66}, "ground_state": {"method": "r²SCAN", "program": "dft", "energy_above_hull_meV_per_atom": 50, "magnetic_order": "ferrimagnetic", "kind_of_order_is_decided_in_this_method": false}, "notes_on_the_results": {"notes": ["The free electrons' plasma energy is 2.47 eV (2.7 at 55° from b, 2.3 at 35° from a and 2.3 at 45° from c). The plasmon is given for light polarised in the direction in which the crystal conducts best. That polarisation's ε₁ first rises through zero at 0.58 eV, but with an ε₂ of 93 that is too damped to count as a plasmon. The lowest zero that is sharp, or has little loss, is the plasmon at 11.43 eV.", "For light polarised in the direction in which the crystal conducts best, the ε₂ of the transitions between bands is already over 1 at 0.3 eV, the lowest energy that is looked at, so no onset is given. A clear window, in which it stays under 1 just above the plasmon, is looked for only where the plasmon lies under 5 eV.", "The absorption of a small sphere of it in water has no strong, clear peak between 0.5 and 5 eV, but rises to 56 μm² per μm³ by 5 eV. The sphere's plasmon needs ε₁ near −3.5 and a small ε₂.", "From 1.35 eV to 1.54 eV, ε₁ is negative for one polarisation and positive for another. But to count as hyperbolic it has to be larger in size than ε₂ in both, and no such range is 0.05 eV wide. Within that stretch it comes nearest at 1.47 eV, where ε is −1.5 + 49i at 55° from a and 1.7 + 52i at 35° from a.", "The remaining notes are on the crystal's structure and ground state.", "The magnetic order is undecided, since the lowest states are too close to rank with confidence.", "In its magnetic order, a distortion shifts atoms by up to 0.02 Å, which is averaged out in the structure that is given."]}, "run_times": {"this_property": ["r²SCAN single point with independent-particle optics (8 atoms, 864 k-points, 128 bands, k·p interpolation between the k-points, spin-polarised): 1.7 min on 16 vCPUs (AMD EPYC)."]}}